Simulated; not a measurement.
{"formula": "Rb2FeSe2", "space_group": "Ibam", "property": "Bader charges", "method": {"name": "r²SCAN+rVV10, with Bader's analysis of the density", "program": "our DFT code", "known_error": "In our tests on over 100 crystals, our DFT code's and VASP's mean charges of an element differed by 0.01 e in the median, and by about 0.3 e at most, in perchlorates, where our DFT code's match a calculation with all the electrons."}, "notes": ["A Bader charge is not an oxidation state: in a salt it's usually smaller, and in an alloy it also counts how the atoms share the space.", "Our own script averages the atoms' charges, and gives any maximum of the density on a bond between two like atoms of a non-metal or metalloid to those atoms.", "The remaining notes are on the crystal's structure and ground state.", "Without a U, the gap in r²SCAN+rVV10 of a compound with moments on an open d shell can be several times too narrow.", "r²SCAN+rVV10 can choose the wrong magnetic order, or give one to a crystal that really has none.", "r²SCAN puts the magnetic metals Cr, Fe and Co too low in energy beside many of their compounds, so this crystal's energy above the hull may be too high."], "structure": {"cell": {"a": 7.233, "b": 13.647, "c": 6.299}, "sites": [["Rb", "8j", 0.1638, 0.353, 0], ["Fe", "4a", 0, 0, 0.25], ["Se", "8j", 0.1842, 0.1002, 0]], "relaxed_in": "r²SCAN+rVV10", "starting_structure": "a calculated one from the Alexandria database"}, "values": {"mean_charges_e": {"Rb": 0.78, "Fe": 0.86, "Se": -1.21}, "mean_basin_volumes_Å3": {"Rb": 29.6, "Fe": 13.7, "Se": 41.2}}, "ground_state": {"method": "r²SCAN+rVV10", "program": "our DFT code", "energy_above_hull_meV_per_atom": 17, "magnetic_order": "antiferromagnetic"}, "run_times": {"this_property": ["Our DFT code, r²SCAN+rVV10 single point with Bader charges (20 atoms, 64 k-points, spin-polarised): 48 s on 16 vCPUs (Intel Xeon)."]}}